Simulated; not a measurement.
{"formula": "Cu2C5NH4SCl", "space_group": "Pc", "property": "band gap", "method": {"name": "HSE06, without phonons or spin–orbit coupling, but for the values that name the coupling", "program": "dft", "known_error": "In our tests on 80 compounds of Cu or Ag, HSE06 missed the measured gap by 0.35 eV on average, and was usually too narrow."}, "notes": ["HSE06's band edges were sought on its k-mesh, at points where the ground state's bands lie at or near their edges, and where its own levels pointed to a narrower gap. So a place that symmetry doesn't fix is usually taken from those bands, and is only rough.", "Coordinates of k are in the reciprocal axes of the conventional cell.", "The remaining notes are on the crystal's structure and ground state.", "r²SCAN binds monovalent Cu in halides too weakly against divalent Cu and the metal, by 0.3 to 0.5 eV for each Cu atom in our tests against measurement. So it makes the real CuCl, CuBr and CuI unstable, and halides with less Cu too stable."], "values": {"band_gap_eV": 2.6, "gap_type": "indirect", "valence_top_at": "near k = (0, 0.28, 0)", "conduction_bottom_at": "zone-boundary point k = (0.5, 0.5, 0)", "least_direct_gap_eV": 3.02, "least_direct_gap_at": "zone-boundary point k = (0, 0.5, 0)", "band_gap_with_spin_orbit_eV": 2.58}, "structure": {"cell": {"a": 3.882, "b": 7.864, "c": 11.383, "beta": 93.38}, "sites": [["N", "2a", 0, 0.2399, 0], ["H", "2a", 0.1807, 0.3729, 0.3918], ["H", "2a", 0.217, 0.3178, 0.8479], ["H", "2a", 0.7166, 0.4919, 0.2127], ["H", "2a", 0.7776, 0.1915, 0.1576], ["Cu", "2a", 0.0265, 0.0065, 0.468], ["Cu", "2a", 0.4407, 0.1248, 0.6734], ["C", "2a", 0.0864, 0.466, 0.4523], ["C", "2a", 0.1075, 0.3621, 0.9281], ["C", "2a", 0.83, 0.4592, 0.131], ["C", "2a", 0.8628, 0.2908, 0.1001], ["C", "2a", 0.9465, 0.4146, 0.5568], ["S", "2a", 0.9274, 0.199, 0.6001], ["Cl", "2a", 0.4499, 0.0492, 0.3305]], "relaxed_in": "r²SCAN", "starting_structure": "a measured one from the Crystallography Open Database"}, "ground_state": {"method": "r²SCAN", "program": "dft", "energy_above_hull_meV_per_atom": 238, "band_gap_eV": 1.6, "magnetic_order": "none"}, "notes_on_the_results": {"notes": ["The gap with spin–orbit coupling is HSE06's, less the 0.02 eV that the coupling takes from the gap in r²SCAN on this structure."]}, "run_times": {"this_property": ["HSE06 single point with band energies (28 atoms, 24 k-points, bands at 7 k-points): 57 s on 16 vCPUs (AMD EPYC).", "r²SCAN+SOC single point with band energies (28 atoms, 24 k-points, with a search for the band edges over many further k-points): 1.8 min on 16 vCPUs (AMD EPYC).", "Together these used 43 vCPU-minutes.", "Of these, the runs added for a study of the band edges with spin–orbit coupling (methods run: r²SCAN+SOC) used 28 vCPU-minutes.", "A calculation may also rest on runs that weren't added for it."]}}